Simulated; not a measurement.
{"formula": "Sr2Pd6As", "space_group": "C2/m", "property": "electric field gradients and quadrupole couplings", "method": {"name": "r²SCAN", "program": "dft", "known_error": "In our tests on 74 crystals, 83 quadrupole couplings of various elements lay typically 10% from the measured ones, and within 25% four times in five, though small ones can be far off."}, "notes": ["The gradients are for atoms at rest. Vzz is the tensor's principal value of largest size. A coupling is the size of eQVzz/h, for the isotope's tabulated quadrupole moment Q (Stone, IAEA, INDC(NDS)-0833, 2021). A site's number counts its element's sites in the structure's order."], "caution": "Some of these results are doubtful; see the notes after them.", "values": {"sites": {"Sr": {"Vzz_1e21_V_per_m2": 1.25, "asymmetry": 0.23, "isotope": "87Sr", "quadrupole_coupling_size_MHz": 9.23, "highest_NQR_line_MHz": 1.53}, "Pd1": {"Vzz_1e21_V_per_m2": null}, "Pd2": {"Vzz_1e21_V_per_m2": null}, "As": {"Vzz_1e21_V_per_m2": -5.24, "asymmetry": 0.65, "Vzz_axis": "at 16° to its shortest bond (to Pd)", "isotope": "75As", "quadrupole_coupling_size_MHz": 39.4, "highest_NQR_line_MHz": 21.1}}}, "structure": {"cell": {"a": 10.106, "b": 5.761, "c": 6.129, "beta": 105.48}, "sites": [["Sr", "4i", 0.3637, 0, 0.1706], ["Pd", "4i", 0.1165, 0, 0.69], ["Pd", "8j", 0.1408, 0.254, 0.3125], ["As", "2a", 0, 0, 0]], "relaxed_in": "r²SCAN", "starting_structure": "a calculated one from the Alexandria database"}, "ground_state": {"method": "r²SCAN", "program": "dft", "energy_above_hull_meV_per_atom": 58, "magnetic_order": "none"}, "notes_on_the_results": {"notes": ["In 10²¹ V/m², Vzz comes out as −6.57 (asymmetry 0.86) at Pd1 and −8.22 (asymmetry 0.60) at Pd2. That isn't given as a value, since it's what is left of large parts that cancel, on which our codes have disagreed.", "By Löwdin's projections, As's p orbital along the axis of Vzz holds 1.20 electrons, and the two across it 1.14 each on average. These counts move charge from anions to cations, so they compare only between sites with like neighbours, and to about 0.03 electron. In our tests an imbalance of under 0.2 electron followed the gradient poorly.", "At Sr, a coarser mesh of k-points may change the gradient by up to a quarter, or by 0.04 × 10²¹ V/m² where it is small.", "Where the asymmetry is near 1, Vzz's sign and axis say little."]}, "run_times": {"this_property": ["r²SCAN single point with electric field gradients, 2 runs (9 atoms): 22 s (1,089 k-points) and 38 s (2,352 k-points) on 16 vCPUs (AMD EPYC).", "r²SCAN single point (9 atoms, 540 k-points): 16 s on 16 vCPUs (AMD EPYC).", "Together these used 20 vCPU-minutes."]}}